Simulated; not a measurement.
{"formula": "MgZn4(Se2O4)(Se2O5)2(SeO3)2", "space_group": "P1", "property": "spin–orbit splittings at the band edges", "method": {"name": "r²SCAN with spin–orbit coupling", "program": "dft", "known_error": "In our tests on 11 semiconductors with no atom heavier than tellurium, r²SCAN's split-off energies were typically 5% under the measured ones (in Carrier and Wei, arXiv:cond-mat/0403409), while its gaps are usually too narrow, and its spin splittings have had only one test against measurement (Sakano et al., arXiv:1205.3005)."}, "notes": ["The bands, and so the gap, were made self-consistent with spin–orbit coupling, with no atom moved.", "Coordinates of k are in the reciprocal axes of the conventional cell.", "The remaining notes are on the crystal's structure and ground state.", "The gap of an oxide of Zn, Cd, In or tetravalent Sn in r²SCAN is often half the real one."], "caution": "The crystal's structure or ground state is in some doubt; see the notes after the results.", "structure": {"cell": {"a": 6.217, "b": 6.722, "c": 10.71, "alpha": 90.59, "beta": 93.72, "gamma": 91.48}, "sites": [["Mg", "1a", 0.004, 0.0026, 0.0017], ["Zn", "1a", 0.2932, 0.6881, 0.4338], ["Zn", "1a", 0.3807, 0.234, 0.9439], ["Zn", "1a", 0.8057, 0.6764, 0.3019], ["Zn", "1a", 0.8302, 0.2355, 0.8029], ["Se", "1a", 0.0418, 0.0819, 0.2634], ["Se", "1a", 0.0534, 0.5406, 0.0561], ["Se", "1a", 0.0623, 0.818, 0.7239], ["Se", "1a", 0.5078, 0.5831, 0.7247], ["Se", "1a", 0.5235, 0.312, 0.2439], ["Se", "1a", 0.5512, 0.8511, 0.0378], ["Se", "1a", 0.5434, 0.0703, 0.5515], ["Se", "1a", 0.9908, 0.3252, 0.5324], ["O", "1a", 0.0395, 0.3237, 0.9568], ["O", "1a", 0.0949, 0.8301, 0.3019], ["O", "1a", 0.0914, 0.0295, 0.8154], ["O", "1a", 0.1729, 0.8849, 0.5945], ["O", "1a", 0.2883, 0.2112, 0.3217], ["O", "1a", 0.2946, 0.6877, 0.8076], ["O", "1a", 0.3185, 0.9837, 0.0443], ["O", "1a", 0.3806, 0.4994, 0.5932], ["O", "1a", 0.4268, 0.3819, 0.1033], ["O", "1a", 0.5172, 0.5352, 0.3218], ["O", "1a", 0.5342, 0.3705, 0.8146], ["O", "1a", 0.5628, 0.8621, 0.4655], ["O", "1a", 0.6691, 0.8868, 0.1834], ["O", "1a", 0.6819, 0.0457, 0.9627], ["O", "1a", 0.6993, 0.0186, 0.6813], ["O", "1a", 0.7294, 0.2303, 0.4708], ["O", "1a", 0.889, 0.4687, 0.1676], ["O", "1a", 0.9095, 0.7088, 0.971], ["O", "1a", 0.9152, 0.4193, 0.6689], ["O", "1a", 0.9976, 0.5299, 0.442]], "relaxed_in": "r²SCAN", "starting_structure": "a calculated one from the Materials Project"}, "values": {"r²SCAN_gap_without_the_coupling_eV": 2.4, "r²SCAN_gap_with_the_coupling_eV": 2.39, "valence_top_at": "near k = (0.02, −0.21, 0.48)", "conduction_bottom_at": "near k = (0, 0.17, −0.08)", "valence_spin_splitting_meV": 8, "valence_spin_splitting_coefficient_α_eV_Å": "under 0.05", "conduction_spin_splitting_meV": 6, "conduction_spin_splitting_coefficient_α_eV_Å": 0.05}, "ground_state": {"method": "r²SCAN", "program": "dft", "energy_above_hull_meV_per_atom": 96, "magnetic_order": "none"}, "notes_on_the_results": {"notes": ["Without the coupling, neither edge is a threefold level that lies clear of the other bands, so no split-off energy is given.", "Spins at the valence edge: the band's two branches lie 8.1 meV apart. The edge lies 0.196 Å⁻¹ from the zone-boundary point k = (0, 0, 0.5), where time reversal makes them meet, and 7.2 meV higher than the band there. Near that point they have no splitting that is linear in k, or one with a coefficient under 0.05 eV Å. The fit gives about 0.037, which is too small to be resolved here.", "Spins at the conduction edge: the band's two branches lie 6.0 meV apart. The edge lies 0.163 Å⁻¹ from Γ, where time reversal makes them meet, and under 1 meV lower than the band there. Near Γ they part by 2αk, with a linear coefficient α of 0.05 eV Å roughly along [3 −1 0], under 0.05 roughly along [1 −1 3], and next to nothing at right angles to both. The spins point towards the point or away from it, in a radial pattern, one way where k lies roughly along [1 3 2] and the other way where it lies across that. Their component along any one axis makes up at most 89% of their squared length, with each direction of k weighted by its splitting squared. Rashba's pattern makes up 4% of the spins' squared length, with the same weights.", "The remaining notes are on the crystal's structure and ground state.", "Learned potentials relaxed some other structures of this formula and put them higher, and DFT didn't calculate them, so one may still be lower."]}, "run_times": {"this_property": ["r²SCAN+SOC single point with band energies (33 atoms, 24 k-points, with a search for the band edges over many further k-points): 2.9 min on 16 vCPUs (AMD EPYC)."]}}